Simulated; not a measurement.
{"formula": "Sc2IrAl3", "space_group": "P6_3/mmc", "property": "electric field gradients and quadrupole couplings", "method": {"name": "r²SCAN", "program": "dft", "known_error": "These runs use the DFT code's usual PAW data, as the ground state did."}, "notes": ["The gradients are for atoms at rest. Vzz is the tensor's principal value of largest size. A coupling is the size of eQVzz/h, for the isotope's tabulated quadrupole moment Q (Stone, IAEA, INDC(NDS)-0833, 2021).", "Spin–orbit coupling is left out, which can move the gradients at and beside Ir. In our tests it moved some heavy elements' by next to nothing, and Bi's in Bi₂Se₃ by over half.", "The gradients are those of the magnetic state, whose order, uneven filling of the orbitals or slight distortion can give a site a gradient or an asymmetry that the structure's symmetry forbids. Where it makes a site's atoms differ, the largest is given. An NQR line leaves out the hyperfine field of that order, which would split it."], "caution": "Some of these results are doubtful; see the notes after them.", "values": {"sites": {"Sc": {"Vzz_1e21_V_per_m2": 0.85, "asymmetry": 0.0, "isotope": "45Sc", "quadrupole_coupling_size_MHz": 4.5, "highest_NQR_line_MHz": 0.964}, "Ir": {"Vzz_1e21_V_per_m2": 3.13, "asymmetry": 0.0, "Vzz_axis": "along c", "isotope": "191Ir", "quadrupole_coupling_size_MHz": 61.8, "highest_NQR_line_MHz": 30.9}, "Al": {"Vzz_1e21_V_per_m2": -1.64, "asymmetry": 0.35, "isotope": "27Al", "quadrupole_coupling_size_MHz": 5.81, "highest_NQR_line_MHz": 1.7}}}, "structure": {"cell": {"a": 5.286, "c": 8.45}, "sites": [["Sc", "4f", "1/3", "2/3", 0.0564], ["Ir", "2a", 0, 0, 0], ["Al", "6h", 0.8339, 0.6678, 0.25]], "relaxed_in": "r²SCAN", "starting_structure": "a calculated one from the Open Quantum Materials Database"}, "ground_state": {"method": "r²SCAN", "program": "dft", "energy_above_hull_meV_per_atom": 0, "magnetic_order": "ferromagnetic", "kind_of_order_is_decided_in_this_method": false}, "notes_on_the_results": {"notes": ["By Löwdin's projections in the DFT code, Ir's d orbitals hold 8.12 electrons, and dxy + dx²−y² − (dxz + dyz)/2 − dz² is +0.04, with z along the axis of Vzz. These counts move charge from anions to cations, so they compare only between sites with like neighbours, and to about 0.03 electron. A positive imbalance makes Vzz more positive, but uneven p orbitals, which aren't counted, often outweigh it.", "The gradient at Ir is less sure than the known error says.", "At Sc and Al, a coarser mesh of k-points may change the gradient by up to a quarter, or by 0.04 × 10²¹ V/m² where it is small.", "The remaining notes are on the crystal's structure and ground state.", "The magnetic order is undecided, since the lowest states are too close to rank with confidence. DFT often gives a metal weak moments that the real one lacks, so this one's may not be real."]}, "run_times": {"this_property": ["r²SCAN single point with electric field gradients (12 atoms, 1,152 k-points, spin-polarised): 2.6 min on 4 vCPUs (Intel Xeon).", "r²SCAN single point with electric field gradients on a coarser k-mesh as a check (12 atoms, 600 k-points, spin-polarised): 88 s on 4 vCPUs (Intel Xeon).", "r²SCAN single point (12 atoms, 600 k-points, spin-polarised): 20 s on 16 vCPUs (AMD EPYC).", "Together these used 22 vCPU-minutes."]}}